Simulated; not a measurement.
{"formula": "Li6MgBr8", "space_group": "Fm-3m", "property": "elastic stiffness", "method": {"name": "r²SCAN, from the stresses under strains of about 1% with the atoms relaxed, at 0 K", "program": "dft", "known_error": "In our tests of r²SCAN on semiconductors and insulators without moments, the bulk modulus was typically 6% from the measured one (167 crystals), and the shear modulus 4%, mostly too high (57)."}, "notes": ["The constants are the independent ones, in Voigt's notation.", "The first three moduli are a polycrystal's, as Hill's means of Reuss's and Voigt's bounds, and they give the sound speeds and the Debye temperature. The hydrostatic bulk modulus is a single crystal's, in the limit of zero pressure. The minimum conductivity is Cahill's estimate of what vibrations alone would carry in the same solid fully disordered, at high temperature, and isn't the crystal's.", "An elastically stable crystal can still have unstable vibrations.", "The remaining notes are on the crystal's structure and ground state.", "The gap of a halide in r²SCAN is typically 25 to 35% too narrow, by our tests."], "structure": {"cell": {"a": 10.98}, "sites": [["Li", "24d", 0, 0.25, 0.25], ["Mg", "4a", 0, 0, 0], ["Br", "8c", 0.25, 0.25, 0.25], ["Br", "24e", 0.2433, 0, 0]], "relaxed_in": "r²SCAN", "starting_structure": "a calculated one from the Materials Project"}, "values": {"bulk_modulus_GPa": 24.8, "shear_modulus_GPa": 16.2, "young_modulus_GPa": 39.8, "poisson_ratio": 0.23, "elastically_stable": true, "elastic_constants_GPa": {"C11": 42.3, "C12": 16.1, "C44": 18.6}, "density_g_per_cm3": 3.54, "hydrostatic_bulk_modulus_GPa": 24.8, "bulk_modulus_bounds_GPa": [24.8, 24.8], "shear_modulus_bounds_GPa": [15.9, 16.4], "universal_anisotropy_index": 0.15, "bulk_over_shear_modulus": 1.54, "young_moduli_along_x_y_z_GPa": [33.4, 33.4, 33.4], "linear_compressibilities_along_x_y_z_per_TPa": [13.4, 13.4, 13.4], "longitudinal_sound_speed_km_per_s": 3.62, "transverse_sound_speed_km_per_s": 2.14, "mean_sound_speed_km_per_s": 2.37, "debye_temperature_K": 251, "minimum_lattice_thermal_conductivity_W_per_m_K": 0.56}, "ground_state": {"method": "r²SCAN", "program": "dft", "energy_above_hull_meV_per_atom": 4, "magnetic_order": "none"}, "run_times": {"this_property": ["r²SCAN relaxation in a fixed cell for the elastic constants, 2 runs (15 atoms, 4×4×4 k-mesh): 9 s (3 steps) and 12 s (4 steps) on 16 vCPUs (AMD EPYC).", "r²SCAN relaxation in a fixed cell for the elastic constants (15 atoms, 4×4×4 k-mesh, 1 step): 8 s on 4 vCPUs (AMD EPYC).", "Together these used 6.1 vCPU-minutes."]}}